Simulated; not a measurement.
{"formula": "Sr2CrO5", "space_group": "C2/m", "property": "elastic stiffness", "method": {"name": "r²SCAN, from the stresses under strains of about 1% with the atoms relaxed, at 0 K", "program": "dft", "known_error": "In our tests of r²SCAN on semiconductors and insulators without moments, the bulk modulus was typically 6% from the measured one (167 crystals), and the shear modulus 4%, mostly too high (57)."}, "notes": ["The constants are the independent ones, in Voigt's notation, with x along a and y in the plane of a and b."], "structure": {"cell": {"a": 13.186, "b": 5.84, "c": 7.247, "beta": 112.35}, "sites": [["Sr", "4i", -0.0025, 0, 0.2423], ["Sr", "4i", 0.3508, 0, 0.8909], ["Cr", "4i", 0.3226, 0, 0.3567], ["O", "4g", 0, 0.2481, 0], ["O", "4i", 0.2018, 0, 0.3695], ["O", "4i", 0.4139, 0, 0.5836], ["O", "8j", 0.1659, 0.2699, 0.7689]], "relaxed_in": "r²SCAN", "starting_structure": "a calculated one from the Open Quantum Materials Database"}, "values": {"bulk_modulus_GPa": null, "shear_modulus_GPa": null, "young_modulus_GPa": null, "poisson_ratio": null, "elastically_stable": false, "elastic_constants_GPa": {"C11": 81.6, "C12": 45.1, "C13": 15.8, "C22": 82.1, "C23": 10.7, "C33": 53.8, "C44": -28.1, "C55": 15.3, "C66": 0.3, "C15": 9.1, "C25": -0.4, "C35": -11.8, "C46": -30.5}, "density_g_per_cm3": 3.95}, "ground_state": {"method": "r²SCAN", "program": "dft", "energy_above_hull_meV_per_atom": 61, "magnetic_order": "none"}, "notes_on_the_results": {"notes": ["The crystal is mechanically unstable, and has no moduli: a strain in the proportions ε₄ = 1, ε₆ = 0.6 lowers its energy.", "The remaining notes are on the crystal's structure and ground state.", "At its size, the gap in r²SCAN is typically 20 to 40% too narrow, by our tests, and can be under half the real one."]}, "run_times": {"this_property": ["r²SCAN relaxation in a fixed cell for the elastic constants, 9 runs (16 atoms, 100 k-points): from 13 s (3 steps) to 30 s (7 steps) on 16 vCPUs (AMD EPYC), summing to 3.0 min."]}}